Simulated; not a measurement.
{"formula": "CaPt2In7", "space_group": "I4/mmm", "property": "Bader charges", "method": {"name": "r²SCAN, with Bader's analysis of the density", "program": "our DFT code", "known_error": "In our tests on over 100 crystals, our DFT code's and VASP's mean charges of an element differed by 0.01 e in the median, and by about 0.3 e at most, in perchlorates, where our DFT code's match a calculation with all the electrons."}, "notes": ["Sites are numbered by element in the order of the structure's list, and are given only where an element's atoms differ by 0.05 e or more.", "A Bader charge is not an oxidation state: in a salt it's usually smaller, and in an alloy it also counts how the atoms share the space.", "Our own script averages the atoms' charges, and gives any maximum of the density on a bond between two like atoms of a non-metal or metalloid to those atoms.", "Electrons between the atoms, as in an electride, count as an atom's unless the density has a maximum there.", "The values leave out spin–orbit coupling."], "values": {"mean_charges_e": {"Ca": 1.3, "Pt": -1.29, "In": 0.18}, "charges_of_unlike_sites_e": {"In1": -0.39, "In2": 0.7, "In3": 0.07}, "mean_basin_volumes_Å3": {"Ca": 14.6, "Pt": 25.5, "In": 24.5}}, "structure": {"cell": {"a": 4.54, "c": 23.004}, "sites": [["Ca", "2a", 0, 0, 0], ["Pt", "4e", 0, 0, 0.3184], ["In", "2b", 0, 0, 0.5], ["In", "4d", 0, 0.5, 0.25], ["In", "8g", 0, 0.5, 0.11]], "relaxed_in": "r²SCAN", "starting_structure": "a calculated one from the Alexandria database"}, "ground_state": {"method": "r²SCAN", "program": "our DFT code", "energy_above_hull_meV_per_atom": 67, "magnetic_order": "none"}, "run_times": {"this_property": ["Our DFT code, r²SCAN single point with Bader charges (10 atoms, 512 k-points): 51 s on 4 vCPUs (Intel Xeon)."]}}